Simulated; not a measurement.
{"formula": "NaLa2InS5", "space_group": "Cmc2_1", "property": "relaxed structure and formation energy", "method": {"name": "r²SCAN", "program": "dft", "known_error": "On compounds other than oxides and halides in our tests, it missed measured formation enthalpies by 0.06 eV per atom and volumes by 1.6% on average. Its competing phases and elements may have used any of our builds. Put on one zero, their energies agreed within 0.13 meV per atom in nine of ten, but about one magnetic run in fifty ended in another state."}, "notes": ["A learned potential took the relaxation's first steps, and DFT finished it. No distortion of lower symmetry was looked for, except any that an order of spins or orbitals brings, so the crystal may be unstable against one.", "The hull is built from a list of measured and predicted phases of these elements, in the same method. Most of those were relaxed by a learned potential and then loosely by DFT, which in a few left the potential's cell as it was.", "A label such as La1 counts that element's sites, in the structure's order.", "The formation energy is relative to bcc Na, double hcp La, tetragonal In and orthorhombic S₈.", "Our list of phases has no other structure of this formula, so none was compared.", "The gap in r²SCAN is typically 20 to 30% too narrow, by our tests."], "structure": {"cell": {"a": 4.081, "b": 17.096, "c": 12.008}, "sites": [["Na", "4a", 0, 0.2102, 0], ["La", "4a", 0, 0.1194, 0.326], ["La", "4a", 0, 0.141, 0.7058], ["In", "4a", 0, 0.4508, 0.5532], ["S", "4a", 0, 0.0463, 0.9391], ["S", "4a", 0, 0.2889, 0.3365], ["S", "4a", 0, 0.3204, 0.6603], ["S", "4a", 0, 0.3686, 0.0083], ["S", "4a", 0, 0.492, 0.2394]], "relaxed_in": "r²SCAN", "before_relaxation": {"source": "a calculated one from the Alexandria database", "space_group": "Cmc2_1", "cell": {"a": 4.086, "b": 17.136, "c": 12.034}, "sites": [["Na", "4a", 0, 0.2105, 0], ["La", "4a", 0, 0.1193, 0.3257], ["La", "4a", 0, 0.1411, 0.7054], ["In", "4a", 0, 0.4517, 0.5526], ["S", "4a", 0, 0.0463, 0.9359], ["S", "4a", 0, 0.2886, 0.3345], ["S", "4a", 0, 0.3209, 0.662], ["S", "4a", 0, 0.3691, 0.0082], ["S", "4a", 0, 0.4916, 0.2402]]}}, "values": {"formation_energy_eV_per_atom": -1.852, "energy_above_hull_meV_per_atom": 38, "cohesive_energy_eV_per_atom": 4.75, "band_gap_eV": 1.95, "gap_is_direct": false, "least_direct_gap_eV": 1.97, "density_g_per_cm3": 4.57, "volume_Å3_per_atom": 23.27, "magnetic_order": "none", "dimensions_of_bonding": 3, "is_polar": true, "nearest_neighbours_Å": {"In–S": 2.44, "Na–S": 2.71, "La–S": 2.84}, "neighbours": {"Na": "6 S at 2.71 to 2.90 Å [NaS₆ octahedron, angles 80 to 99°]", "La1 and La2": "8 S at 2.84 to 3.24 Å", "In": "5 S (4 at 2.44 to 2.57 and 1 at 3.13 Å)", "S1": "2 In at 2.46 Å (112° apart), 1 Na at 2.90 Å and 2 La at 3.14 and 3.24 Å", "S2": "2 Na at 2.83 Å and 3 La (2 at 2.84 and 1 at 2.90 Å)", "S3": "1 In at 2.57 Å, 2 Na at 2.85 Å and 3 La (2 at 3.03 and 1 at 3.12 Å)", "S4": "1 Na at 2.71 Å, 4 La (2 at 3.00 and 2 at 3.13 Å) and 1 In at 3.13 Å", "S5": "1 In at 2.44 Å and 4 La (2 at 3.08 and 2 at 3.16 Å)"}, "shortest_distances_of_other_pairs_Å": {"Na–In": 3.49, "Na–La": 3.73}, "lowest_mixture_of_other_formulas": [{"formula": "La2S3", "space_group": "Pnma", "share_of_atoms": 0.556, "formation_energy_eV_per_atom": -2.517, "structure_is_from": "the Materials Project"}, {"formula": "NaInS2", "space_group": "R-3m", "share_of_atoms": 0.444, "formation_energy_eV_per_atom": -1.107, "structure_is_from": "the Materials Project"}], "energy_above_that_mixture_meV_per_atom": 38}, "notes_on_the_results": {"notes": ["Through its 6 S, Na shares a face with 1 La, edges with 2 Na, 5 La and 2 In, and corners with 5 La and 1 In. Through its 8 S, La1 shares faces with 3 La, edges with 3 Na, 3 La and 4 In, and corners with 3 Na and 4 La. Through its 8 S, La2 shares faces with 1 Na and 3 La, edges with 2 Na, 3 La and 2 In, and corners with 2 Na, 4 La and 3 In. Through its 5 S, In shares edges with 2 Na and 6 La, and corners with 1 Na, 3 La and 2 In (In–S–In 112°).", "No moments survive from a start with parallel spins.", "The band gap is indirect, from Γ to a point near k = (0, 1, 0.17). The least direct gap lies at Γ. Here k is in the reciprocal axes of the conventional cell."]}, "run_times": {"relaxation_and_ground_state": ["The learned potential PET-MAD, first guess at the structure, which DFT may not use (18 atoms): 18 s on 4 vCPUs (Intel Xeon).", "r²SCAN single point, 2 runs (18 atoms): 39 s (24 k-points, spin-polarised) and 44 s (120 k-points) on 4 vCPUs (Intel Xeon).", "r²SCAN relaxation (18 atoms, 24 k-points, 5 steps): 35 s on 4 vCPUs (Intel Xeon).", "r²SCAN single point with band energies (18 atoms, 24 k-points, bands at 48 k-points): 61 s on 16 vCPUs (Intel Xeon).", "r²SCAN single point with band energies (18 atoms, 24 k-points, bands at 11 k-points): 25 s on 4 vCPUs (Intel Xeon).", "Together these used 27 vCPU-minutes."]}}